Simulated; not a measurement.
{"formula": "NdAlO3", "space_group": "R-3c", "property": "dielectric response", "method": {"name": "r²SCAN perturbation theory, at 0 K", "program": "our DFT code", "known_error": "In our tests against measurements, in r²SCAN, electronic permittivities of main-group and closed-shell compounds were typically 4% too high (65 crystals), and static ones from 20 to 40 were 16% off (20, mostly measured at room temperature); in oxides with 4f in the core, three electronic ones were within 7% and four static ones under 30 were 1 to 22% off."}, "notes": ["The indices and the reflectance, at normal incidence, hold well below the gap and above the vibrations, and the polarisability is by Clausius and Mossotti's relation. A single permittivity is a mean over directions, and the single index and the reflectance follow from the mean electronic permittivity. The principal indices are listed lowest first, and the birefringence is their spread.", "Tensors have x along a and y in the plane of a and b, and a Born tensor is that of the atom at its site's listed position, with a row for each direction of the field.", "The listed frequencies are harmonic, at Γ and transverse, with each degenerate set given once. Stability away from Γ wasn't calculated.", "The remaining notes are on the crystal's structure and ground state.", "Nd is calculated as trivalent, with its 4f electrons held in the core, so their moment and levels are left out. Its PAW file is pslibrary's, regenerated with an added f projector that was set by agreement with VASP.", "The gap in r²SCAN is usually too narrow, but the 4f levels that are left out, above all Pr's and Tb's, can really lie inside a wide gap, and make the real one narrower still."], "values": {"static_permittivity": 23.4, "electronic_permittivity": 4.24, "ionic_permittivity": 19.2, "refractive_index": 2.06, "principal_refractive_indices": [2.041, 2.069, 2.069], "birefringence": 0.028, "reflectance_below_the_gap": 0.12, "electronic_polarisability_Å3_per_formula_unit": 6.58, "static_permittivity_tensor": [[19.9, 0, 0], [0, 19.9, 0], [0, 0, 30.5]], "electronic_permittivity_tensor": [[4.28, 0, 0], [0, 4.28, 0], [0, 0, 4.16]], "born_charges_e": [{"site": "Nd", "mean": 4.21, "tensor": [[4.29, 0, 0], [0, 4.29, 0], [0, 0, 4.07]]}, {"site": "Al", "mean": 2.95, "tensor": [[2.99, 0.23, 0], [-0.23, 2.99, 0], [0, 0, 2.88]]}, {"site": "O", "mean": -2.39, "tensor": [[-2.45, 0, 0], [0, -2.4, -0.04], [0, -0.04, -2.32]]}], "infrared_active_frequencies_cm-1": [151, 200, 317, 429, 439, 499, 640, 674], "permittivity_that_each_adds": [7.45, 7.11, 0.05, 1.18, 3.05, 0.05, 0.14, 0.17], "other_optical_frequencies_cm-1": [55, 127, 171, 264, 414, 469, 484, 507, 515, 774], "highest_polar_longitudinal_frequency_cm-1": 751}, "measured": ["The measured static permittivity is 21.9, at 5 MHz, by dielectric measurements, on a ceramic of about 97% density (from a paper on the web site osti.gov).", "A static permittivity can change greatly with temperature where a phonon is soft.", "Measured: static permittivity 22.3 (ceramic, at 10 GHz).", "Measured: static permittivity 22.5 (approximate).", "Measured: static permittivity 22 (powder, microwave permittivity)."], "structure": {"cell": {"a": 5.335, "c": 12.914}, "sites": [["Nd", "6a", 0, 0, 0.25], ["Al", "6b", 0, 0, 0], ["O", "18e", 0.4514, 0, 0.25]], "relaxed_in": "r²SCAN", "starting_structure": "a calculated one from the Materials Project"}, "ground_state": {"method": "r²SCAN", "program": "our DFT code", "energy_above_hull_meV_per_atom": 0, "magnetic_order_without_4f_moments": "none"}, "notes_on_the_results": {"notes": ["Of the 19.2 that the ions add to the mean permittivity, 7.45 comes from the vibration at 151 cm⁻¹ (kinetic energy 55% O, 33% Nd and 12% Al), 7.11 from that at 200 cm⁻¹ (53% O, 31% Nd and 15% Al) and 3.05 from that at 439 cm⁻¹ (62% Al and 38% O). The polar vibrations' mean frequency, weighted by what each adds and taken over inverse squares, is 190 cm⁻¹.", "The lowest optical vibration's kinetic energy is 84% O and 16% Nd, and the highest one's 100% O.", "The structure's symmetry forbids piezoelectricity."]}, "run_times": {"this_property": ["Our DFT code, r²SCAN DFPT Γ-point phonons, permittivity and Born charges with their ground state (10 atoms, 108 k-points, 144-point k-mesh for the field's response in a reduced basis, 768-point k-mesh for the sum of the electric susceptibility): 1.7 min on 16 vCPUs (AMD EPYC)."]}}